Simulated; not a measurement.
{"formula": "Tl2CO3", "space_group": "C2/m", "property": "electronic permittivity and Born charges", "method": {"name": "HSE06 perturbation theory, with the ions held, on the structure from r²SCAN+rVV10", "program": "dft", "known_error": "In our tests of HSE06 on 19 crystals without moments, the electronic permittivity was typically 2% from the measured one, and at worst 35% too low."}, "notes": ["The indices and the reflectance, at normal incidence, hold well below the gap and above the vibrations, and the polarisability is by Clausius and Mossotti's relation. A single permittivity is a mean over directions, and the single index and the reflectance follow from the mean electronic permittivity. The principal indices are listed lowest first, and the birefringence is their spread.", "Tensors have x along a and y in the plane of a and b, and a Born tensor is that of the atom at its site's listed position, with a row for each direction of the field. An element's sites are numbered in the structure's order.", "The structure's stability wasn't tested in HSE06.", "The values leave out spin–orbit coupling.", "The remaining notes are on the crystal's structure and ground state.", "The gap in r²SCAN+rVV10 is typically 20 to 30% too narrow, by our tests.", "With spin–orbit coupling a gap in r²SCAN+rVV10 is usually too narrow, so it needn't be nearer the real one than the gap without."], "structure": {"cell": {"a": 12.233, "b": 5.34, "c": 7.462, "beta": 122.83}, "sites": [["Tl", "4i", 0.0825, 0, 0.3056], ["Tl", "4i", 0.3652, 0, 0.2401], ["C", "4i", 0.3386, 0, 0.8064], ["O", "4i", 0.3333, 0, 0.6302], ["O", "8j", 0.1582, 0.2906, 0.103]], "relaxed_in": "r²SCAN+rVV10", "starting_structure": "a calculated one from the Materials Project"}, "values": {"electronic_permittivity": 4.3, "refractive_index": 2.07, "principal_refractive_indices": [1.945, 2.11, 2.162], "birefringence": 0.217, "reflectance_below_the_gap": 0.122, "electronic_polarisability_Å3_per_formula_unit": 12.8, "electronic_permittivity_tensor": [[4.0, 0, -0.31], [0, 4.68, 0], [-0.31, 0, 4.23]], "born_charges_e": [{"site": "Tl1", "mean": 1.94, "tensor": [[1.8, 0, 0.01], [0, 2.38, 0], [0.07, 0, 1.62]]}, {"site": "Tl2", "mean": 1.94, "tensor": [[2.21, 0, -0.1], [0, 1.48, 0], [-0.31, 0, 2.13]]}, {"site": "C", "mean": 2.27, "tensor": [[0.67, 0, -1.64], [0, 3.76, 0], [-1.55, 0, 2.38]]}, {"site": "O1", "mean": -1.99, "tensor": [[-1.64, 0, 0.58], [0, -1.84, 0], [0.54, 0, -2.49]]}, {"site": "O2", "mean": -2.07, "tensor": [[-1.51, 0.27, 0.58], [0.27, -2.89, -0.11], [0.63, -0.09, -1.82]]}]}, "ground_state": {"method": "r²SCAN+rVV10", "program": "dft", "energy_above_hull_meV_per_atom": 0, "magnetic_order": "none"}, "notes_on_the_results": {"notes": ["Light that passes straight through the layers has indices of 2.110 and 2.162, which differ by 0.052."]}, "run_times": {"this_property": ["HSE06 single point (12 atoms, 16 k-points): 12 s on 16 vCPUs (Intel Xeon).", "HSE06 DFPT permittivity and Born charges with their ground state (12 atoms, 16 k-points, further k-points of its own for the field's response): 36 s on 16 vCPUs (AMD EPYC).", "Together these used 13 vCPU-minutes."]}}